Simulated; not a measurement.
{"formula": "PtS", "space_group": "P4_2/mmc", "property": "Seebeck coefficient against doping and temperature", "of": {"carriers": "holes"}, "method": {"name": "Boltzmann equation at a constant relaxation time, on r²SCAN's bands with spin–orbit coupling", "program": "The DFT code and BoltzTraP2 26.3.1", "known_error": "In our tests on 18 doped crystals with gaps under 1 eV in r²SCAN, it missed 76 measured coefficients by 24 μV/K in the median, and nine in ten by under 100."}, "notes": ["BoltzTraP2 interpolated the bands from 346 k-points that symmetry leaves distinct, and misses further points near the edges by about 1 meV.", "Each mass is that of one parabolic band with as many holes and the same conductivity or Seebeck coefficient. Those are of the holes alone, and count the undoped crystal's own among them.", "The values without an axis are for grains of all orientations side by side.", "While one sign of carrier conducts, the coefficient depends on how the relaxation time changes with energy, and not on its length. The second set of values has scattering in proportion to the density of states, which in doped crystals missed measurements by more, nearly always falling short, and sometimes had the wrong sign.", "Doping only moves the Fermi level in the static crystal's bands, which is crude at 10²¹ per cm³. Phonon drag and polarons are left out, and whether the crystal can be so doped or so heated isn't calculated."], "caution": "Some of these results are doubtful; see the notes after them.", "values": {"net_doping_per_cm3": [1e+18, 1e+19, 1e+20, 1e+21], "seebeck_coefficient_microvolt_per_K": {"300 K": [476, 286, 148, 78], "600 K": [616, 455, 276, 139], "900 K": [-22, 420, 352, 186]}, "seebeck_coefficient_with_scattering_by_density_of_states_microvolt_per_K": {"300 K": [390, 197, 43, 35], "600 K": [494, 317, 139, 59], "900 K": [-50, 300, 217, 91]}, "seebeck_coefficient_by_axis_microvolt_per_K": {"a": {"300 K": [473, 282, 144, 79], "600 K": [627, 451, 273, 140], "900 K": [150, 466, 351, 184]}, "c": {"300 K": [535, 344, 196, 76], "600 K": [521, 493, 305, 133], "900 K": [-424, 134, 367, 196]}}, "conductivity_over_relaxation_time_1e18_per_ohm_m_s": {"300 K": [0.043, 0.41, 3.3, 27], "600 K": [0.032, 0.31, 2.9, 26], "900 K": [0.19, 0.32, 2.6, 24]}, "conductivity_over_relaxation_time_by_axis_1e18_per_ohm_m_s": {"a": {"300 K": [0.061, 0.58, 4.6, 35], "600 K": [0.044, 0.42, 4.0, 34], "900 K": [0.2, 0.41, 3.5, 32]}, "c": {"300 K": [0.0072, 0.073, 0.79, 9.7], "600 K": [0.0093, 0.083, 0.85, 8.5], "900 K": [0.17, 0.13, 0.83, 8.0]}}, "undoped_seebeck_coefficient_microvolt_per_K": {"600 K": -96, "900 K": -118}, "undoped_seebeck_coefficient_with_scattering_by_density_of_states_microvolt_per_K": {"600 K": 47, "900 K": -130}, "undoped_seebeck_coefficient_by_axis_microvolt_per_K": {"a": {"600 K": 136, "900 K": 55}, "c": {"600 K": -621, "900 K": -466}}, "undoped_conductivity_over_relaxation_time_1e18_per_ohm_m_s": {"600 K": 0.009, "900 K": 0.19}, "undoped_conductivity_over_relaxation_time_by_axis_1e18_per_ohm_m_s": {"a": {"600 K": 0.0094, "900 K": 0.19}, "c": {"600 K": 0.0083, "900 K": 0.19}}, "undoped_carriers_of_each_sign_per_cm3": {"600 K": 1.3e+17, "900 K": 2.8e+18}, "fermi_level_below_the_valence_band_top_eV": {"300 K": [-0.08, -0.02, 0.07, 0.21], "600 K": [-0.23, -0.12, 0.01, 0.18], "900 K": [-0.34, -0.25, -0.07, 0.15]}, "conductivity_mass_in_electron_masses": {"300 K": [0.66, 0.68, 0.85, 1.1], "600 K": [0.91, 0.91, 0.97, 1.1], "900 K": [1.0, 1.1, 1.1, 1.2]}, "seebeck_mass_in_electron_masses": {"300 K": [0.87, 0.91, 1.3, 2.7], "600 K": [1.7, 1.7, 2.0, 2.7], "900 K": [2.3, 2.3, 2.4, 2.8]}, "highest_power_factor_over_relaxation_time_1e10_W_per_m_K2_s": {"300 K": 16, "600 K": 49, "900 K": 84}, "doping_at_that_power_factor_per_cm3": {"300 K": 8e+20, "600 K": 1e+21, "900 K": 1e+21}, "seebeck_coefficient_at_that_power_factor_microvolt_per_K": {"300 K": 86, "600 K": 139, "900 K": 186}, "with_a_coefficient_of_at_least_100_microvolt_per_K": {"highest_power_factor_over_relaxation_time_1e10_W_per_m_K2_s": {"300 K": 16}, "doping_at_that_power_factor_per_cm3": {"300 K": 6e+20}, "seebeck_coefficient_at_that_power_factor_microvolt_per_K": {"300 K": 101}}, "gap_of_these_bands_eV": 0.7}, "structure": {"cell": {"a": 3.495, "c": 6.112}, "sites": [["Pt", "2c", 0, 0.5, 0], ["S", "2e", 0, 0, 0.25]], "relaxed_in": "r²SCAN", "starting_structure": "a measured one from the Crystallography Open Database"}, "ground_state": {"method": "r²SCAN", "program": "dft", "energy_above_hull_meV_per_atom": 0, "magnetic_order": "none"}, "notes_on_the_results": {"notes": ["The undoped crystal's own electrons and holes change the coefficient by 10 μV/K or more up to 10¹⁸ per cm³ at 600 K and up to 10¹⁹ at 900 K, and the second set's often at heavier doping and lower temperature too. Those values, of which some even have their sign reversed, hang on the gap, and on giving electrons and holes the same relaxation time. r²SCAN usually makes a gap too narrow. HSE06 gives these bands a gap of 1.48 eV.", "The bands have a gap of 0.70 eV, against a gap of 0.79 eV without spin–orbit coupling.", "Within 0.3 eV of their top, the valence bands have maxima at M (one valley) and at M (one valley, 0.26 eV lower). Valleys with a barrier of under 15 meV between them count as one.", "The undoped values hang on the gap, and the coefficient above all on the assumption that electrons and holes have the same relaxation time. At 600 K the two sets disagree even in its sign, so the bands alone don't settle it. At 300 K the gap is too wide for the sums to give them.", "The highest power factor is sought among the dopings of 10¹⁷ to 10²¹ per cm³ that give the coefficient the carriers' own sign, and leave the Fermi level within 0.5 eV of the gap. At 600 and 900 K it is still rising at one of those limits. At 300 K its coefficient is under 100 μV/K in size, so the carriers' own conduction of heat would leave a poor thermoelectric.", "The remaining notes are on the crystal's structure and ground state.", "Learned potentials relaxed some other structures of this formula and put them higher, and DFT didn't calculate them, so one may still be lower.", "At its size, the gap in r²SCAN is typically 20 to 40% too narrow, by our tests, and can be under half the real one."]}, "run_times": {"this_property": ["r²SCAN+SOC single point with band energies (4 atoms, 294 k-points, bands at 60 k-points): 16 s on 4 vCPUs (AMD EPYC).", "r²SCAN+SOC single point with band energies, 2 runs (4 atoms, 294 k-points): 12 s (bands at 138 k-points) and 18 s (bands at 176 k-points) on 16 vCPUs (AMD EPYC).", "BoltzTraP2, band interpolation and Boltzmann transport (4 atoms, 4 bands, 346 irreducible k-points): 6 s on 4 vCPUs (AMD EPYC).", "BoltzTraP2, band interpolation and search for valleys (4 atoms, 4 bands, 346 irreducible k-points): 4 s on 4 vCPUs (AMD EPYC).", "Together these used 9.7 vCPU-minutes."]}}